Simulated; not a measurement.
{"formula": "LuBiO3", "space_group": "Pnma", "property": "surface energy and band edges", "of": {"face": "(1 0 0)", "termination": "2 O, with BiO at 0.87 Å, 2 Lu at 1.12 Å, BiO at 1.36 Å, 2 O at 2.24 Å, 2 O at 3.06 Å and BiO at 3.94 Å beneath it as cut"}, "method": {"name": "r²SCAN on a slab, with HSE06 for the band edges that are marked so", "program": "dft", "known_error": "In our tests on ten faces, ionisation energies were on average 0.4 eV off in HSE06 and 0.8 in r²SCAN, and up to 1.1 and 1.7 too low (MgO), and seven faces' affinities 0.3 and 0.4 eV off on average, and up to 0.9 and 1.2; the surface energy is untested."}, "notes": ["The band edges are the crystal's own, and leave out the face's states in the gap.", "The slab is bare and stoichiometric. A learned potential (PET-OMat) chose its cut and starting positions, from which r²SCAN relaxed it, with its middle held. A reconstruction may have been missed.", "The remaining notes are on the crystal's structure and ground state.", "With spin–orbit coupling a gap in r²SCAN is usually too narrow, so it needn't be nearer the real one than the gap without."], "structure": {"cell": {"a": 6.122, "b": 8.282, "c": 5.682}, "sites": [["Lu", "4a", 0, 0, 0], ["Bi", "4c", 0.0333, 0.25, 0.4878], ["O", "4c", 0.4537, 0.25, 0.639], ["O", "8d", 0.1827, 0.5635, 0.6689]], "relaxed_in": "r²SCAN", "starting_structure": "a calculated one from the Open Quantum Materials Database", "slab": {"atoms": 60, "thickness_A": 18.4, "surface_cell": {"a": 5.68, "b": 8.28, "gamma": 90.0}}}, "values": {"surface_energy_J_per_m2": 0.98, "ionisation_energy_eV": 6.01, "electron_affinity_eV": 2.67, "ionisation_energy_hse06_eV": 6.42, "electron_affinity_hse06_eV": 2.45, "gap_at_face_eV": 2.69, "filled_surface_states_above_valence_top_eV": 0.3, "empty_surface_states_below_conduction_bottom_eV": 0.35, "tensile_surface_stress_averaged_over_directions_N_per_m": 1.3, "outer_atoms_move_out_from_slab_middle_A": {"O": -0.23}}, "ground_state": {"method": "r²SCAN", "program": "dft", "energy_above_hull_meV_per_atom": 35, "magnetic_order": "none"}, "notes_on_the_results": {"notes": ["The cut breaks 8.5 Lu–O (2.23 Å) bonds per nm², besides 12.8 Bi–O (2.71 to 2.95 Å) contacts, for the two new faces together.", "The values leave out spin–orbit coupling, which takes the crystal's gap from 3.34 to 2.88 eV, and can move both band edges.", "The remaining notes are on the crystal's structure and ground state.", "Without spin–orbit coupling, a wide gap in r²SCAN of an oxide of Bi is typically within about 10% of the measured edge of absorption."]}, "run_times": {"this_property": ["The learned potential PET-OMat, first guess at the structure, which DFT may not use (20 atoms): 12 s on 4 vCPUs (Intel Xeon).", "The learned potential PET-OMat, screening and relaxations of candidate slabs, 3 runs (at most 128 atoms): from 71 s (1 face) to 9.6 min (13 faces) on 16 vCPUs (AMD EPYC), summing to 12 min.", "r²SCAN relaxation in a fixed cell, 6 runs (cell with vacuum): from 2.4 min (40 atoms, 6 k-points, 6 steps) to 6.2 min (60 atoms, 6 k-points, 6 steps) on 16 vCPUs (AMD EPYC), summing to 22 min.", "r²SCAN single point, 8 runs: from 20 s (20 atoms, 48 k-points) to 2.9 min (40 atoms, 12 k-points, cell with vacuum) on 4 vCPUs, summing to 11 min.", "r²SCAN single point, 4 runs (cell with vacuum): from 48 s (40 atoms, 16 k-points) to 1.7 min (60 atoms, 12 k-points) on 16 vCPUs, summing to 5.2 min.", "r²SCAN single point with band energies, 3 runs (60 atoms, cell with vacuum): from 4.1 min (12 k-points, bands at 16 k-points) to 9.4 min (16 k-points, bands at 22 k-points) on 16 vCPUs, summing to 20 min.", "r²SCAN single point with band energies, 2 runs (20 atoms, 24 k-points, bands at 1 k-point): 14 to 15 s each on 4 vCPUs (Intel Xeon).", "HSE06 single point with band energies (20 atoms, 24 k-points, bands at 3 k-points): 52 s on 16 vCPUs (AMD EPYC).", "HSE06 single point, 3 runs (40 atoms, cell with vacuum): from 7.4 min (4 k-points) to 11 min (6 k-points) on 16 vCPUs, summing to 27 min.", "Together these used 24 vCPU-hours.", "These runs were for 3 cuts of its faces together."]}}